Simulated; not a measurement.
{"title": "Diffusion of Ni through RuAl, by Ru vacancies", "series": ["Guests in RuAl, on the Ru site", "Ni in intermetallic compounds, on a host atom's site"], "method": "Plane-wave PAW DFT in our DFT code, in a neutral periodic cell of the ideal crystal, of fixed size, at 0 K, with no zero-point energy or spin–orbit coupling. The learned potential PET-MAD-S 1.6 proposed starting structures, and gives none of the values. r²SCAN relaxed them with quicker settings: a 2×2×2 k-mesh, a smearing of 0.2 eV, coarser grids, larger cores for a host's late metals, and plane waves that fade out around 390 eV. r²SCAN's energies are single points at those structures, on a 5×5×5 mesh (interpolated from a coarser one) with that cutoff at 510 eV and a search for lower electronic and magnetic states, and are extrapolated from a smearing of 0.1 eV to none. PBEsol, RPBE and optB86b-vdW gave single points on the coarse mesh, with spin only where r²SCAN has moments and with those structures stretched to each one's own lattice, and take r²SCAN's correction for the mesh.", "search": "The potential found 11 forms and tried 47 paths between them. r²SCAN then made 12 relaxations, screened the saddles that could matter by single points, and made 2 climbing-image elastic bands, from bent starts. No saddle's vibrations were calculated. The search allows one vacancy, within 5.4 Å of the guest, and at most one host atom on a wrong site, so it leaves out clusters of vacancies. This is diffusion through the perfect lattice, while in a real film grain boundaries are often much faster.", "definitions": "The migration barrier is the highest saddle of the lowest path found on which the guest can travel without end, over the defect's lowest form. The pair has to travel as a whole, so the vacancy must also get round the guest, or leave it and come back. A binding energy is positive where the two attract. The activation energies are the highest saddle over the lone guest on its site, with and without the cost of making the vacancy, and hold at low temperature while few guests are paired. But where a vacancy costs less than the binding energy, most guests on these sites are paired in equilibrium, so the one with equilibrium vacancies counts from the pair, and equals the migration barrier. Clusters aren't allowed for. A guest that prefers another sort of site has to pay that difference too. A removed host atom goes to a reservoir at either of two limits. Each is where the host meets that pure element (hexagonal close-packed Ru; face-centred cubic Al) or, if that comes first, where the other element's vacancies cost nothing. Each method has its own limits, which are named as in r²SCAN. These are outer bounds, which ignore antisites, the host's other compounds and any that the guest would form. A relaxation volume is by how much the defect would swell a free crystal, and directions are on the conventional cell's three axes.", "known_errors": "Against measurements, the main method's activation energies with equilibrium vacancies, taken at a pure element's chemical potential or midway between the two and not at these records' narrower limits, were 51% off on average (2.25 eV, and at worst 101% too high, for Mo in MoSi₂) for 10 cases in TiC, ZrC, NbC, NiAl, MoSi₂, TiSi₂, CoSi₂ and TiN, and 9 were too high. That misses our mark for the values. The other functionals erred alike. The cell's size and the search's limits explain a part. The rest, which wasn't tested, is probably that real samples are off stoichiometry, and diffuse by clusters of defects or along boundaries. So diffusion in a real film may be many decades faster. The barrier wasn't checked apart from the other terms. In tests, a final mesh 1.6 times as dense moved 9 barriers by 0.01 eV on average (0.4% of their size, and 0.03 eV at most), and 21 vacancies' formation energies by 0.03 eV on average (1.4% of their size, and 0.13 eV at most). Cells of twice the size moved 14 barriers by 0.09 eV on average (3.0% of their size, and 0.39 eV at most), and 12 vacancies' formation energies by 0.07 eV on average (2.3% of their size, and 0.29 eV at most). VASP in our DFT code's place moved 7 barriers by 0.01 eV on average (0.3% of their size, and 0.02 eV at most), and 4 vacancies' formation energies by 0.01 eV on average (0.3% of their size, and 0.02 eV at most). The search can miss a lower path or form. Of 53 routes that a test searched again, twice as hard and with other potentials, 4 ended with a saddle or a resting form over 0.1 eV lower, and 2 with one that much higher, by up to 23% of the barrier. Binding energies are less sure in proportion. The denser mesh moved 7 of them by 0.03 eV on average (9% of their size, and 0.06 eV at most), and the larger cells moved 10 by 0.04 eV (10%, and 0.14 eV at most).", "host": {"name": "RuAl", "structure": "CsCl type", "space_group": "Pm-3m (221)", "r²SCAN lattice constants, Å": [2.983, 2.983, 2.983], "r²SCAN bulk modulus, GPa": 220, "supercell": "108 sites, at least 12.66 Å from their images", "formation energy, eV per atom": {"r²SCAN": -0.71, "PBEsol": -0.63, "RPBE": -0.63, "optB86b-vdW": -0.63}, "r²SCAN mean Bader charges, e": {"Ru": -2.12, "Al": 2.12}, "r²SCAN chemical potentials, in eV from the pure elements'": {"Ru-rich": {"Ru": 0.0, "Al": -1.42}, "Al-rich": {"Ru": -1.42, "Al": 0.0}}}, "values": {"migration barrier, eV": {"r²SCAN": 2.28, "PBEsol": 2.46, "RPBE": 2.18, "optB86b-vdW": 2.28}, "vacancy's formation energy, eV": {"against pure Ru": {"r²SCAN": 1.78, "PBEsol": 1.76, "RPBE": 1.62, "optB86b-vdW": 1.69}, "Ru-rich": {"r²SCAN": 1.78, "PBEsol": 1.76, "RPBE": 1.62, "optB86b-vdW": 1.69}, "Al-rich": {"r²SCAN": 0.35, "PBEsol": 0.51, "RPBE": 0.35, "optB86b-vdW": 0.44}}, "activation energy with equilibrium vacancies, eV": {"Ru-rich": {"r²SCAN": 3.96, "PBEsol": 4.11, "RPBE": 3.7, "optB86b-vdW": 3.86}, "Al-rich": {"r²SCAN": 2.53, "PBEsol": 2.86, "RPBE": 2.43, "optB86b-vdW": 2.61}}, "binding energy of the lowest pair, eV": {"r²SCAN": 0.1, "PBEsol": 0.11, "RPBE": 0.1, "optB86b-vdW": 0.11}, "activation energy at a fixed concentration of vacancies, eV": {"r²SCAN": 2.18, "PBEsol": 2.35, "RPBE": 2.08, "optB86b-vdW": 2.17}, "r²SCAN binding energy of a pair 5.17 Å apart, eV": 0.01, "the path's highest hop that moves the guest": {"in which": "the guest moves 3.08 Å", "its top over the lowest pair, eV": {"r²SCAN": 2.04, "PBEsol": 2.18, "RPBE": 1.9, "optB86b-vdW": 2.0}}, "directions": "That barrier is for travel in all three dimensions.", "agreement": "r²SCAN, PBEsol, RPBE and optB86b-vdW put the migration barrier from 2.18 to 2.46 eV, a spread of 12% of r²SCAN's value."}, "rates": {"about": "Each is log₁₀ of a rate in s⁻¹, as ν exp(−E/kT) with that functional's energy. ν is 3.5 THz, the frequency in a sine-shaped well of the limiting hop's r²SCAN height, length and mass. That leaves out the entropy and the number of equivalent hops, which can add two or more decades, and an error of 0.1 eV is 0.75 decades at 400 °C.", "one pair's passages over the highest saddle": {"100 °C": {"r²SCAN": -18.3, "PBEsol": -20.7, "RPBE": -16.9, "optB86b-vdW": -18.2}, "400 °C": {"r²SCAN": -4.5, "PBEsol": -5.9, "RPBE": -3.8, "optB86b-vdW": -4.5}, "800 °C": {"r²SCAN": 1.8, "PBEsol": 1.0, "RPBE": 2.3, "optB86b-vdW": 1.8}}}, "the lowest form, in r²SCAN": {"form": "The guest is on a site of Ru, 0.05 Å from its centre. Empty site: Ru (3.0 Å from the guest).", "guest's nearest atoms' distances, Å": {"Al": [2.57, 2.57, 2.57, 2.57, 2.61, 2.61, 2.61, 2.62], "Ru": [2.92, 2.92, 2.92, 2.92, 2.93]}, "guest's Bader charge, e": -1.12, "guest's Bader volume, Å³": 16.9, "guest's moment, μB": 0.0, "relaxation volume, Å³": -4.3, "atoms around the guest (x y z from it, Å)": "Al -1.50 -1.50 -1.46; Al 1.50 1.50 -1.46; Al -1.50 1.50 -1.46; Al 1.50 -1.50 -1.46; Al -1.49 1.49 1.55; Al 1.49 1.49 1.55; Al 1.49 -1.49 1.55; Al -1.49 -1.49 1.55; Ru 0.00 2.92 0.06; Ru -2.92 0.00 0.06; Ru 0.00 -2.92 0.06; Ru 2.92 0.00 0.06; Ru 0.00 0.00 -2.93"}, "the highest saddle, in r²SCAN": {"on a hop in which": "an atom of Ru moves 2.95 Å", "that atom's nearest atoms' distances, Å": {"Al": [2.38, 2.38, 2.38, 2.38]}, "guest's nearest atoms' distances, Å": {"Al": [2.58, 2.58, 2.59, 2.59, 2.6, 2.6, 2.62, 2.62], "Ru": [2.86, 2.93, 2.94, 2.98, 2.98]}, "guest's Bader charge, e": -1.03, "guest's Bader volume, Å³": 16.3, "guest's moment, μB": 0.0, "relaxation volume, Å³": -0.5, "atoms around the guest (x y z from it, Å)": "Al 1.45 -1.67 1.33; Al 1.45 1.67 1.33; Al 1.47 1.52 -1.50; Al 1.47 -1.52 -1.50; Al -1.49 1.49 1.53; Al -1.49 -1.49 1.53; Al -1.55 1.48 -1.49; Al -1.55 -1.48 -1.49; Ru 2.86 0.00 0.05; Ru -0.03 0.00 -2.93; Ru -2.94 0.00 0.05; Ru -0.08 2.98 -0.02; Ru -0.08 -2.98 -0.02; Ru 1.46 0.00 3.03"}, "path": {"about": "Energies here are r²SCAN's with the quicker settings, over form A, which is the lowest with the final ones. These hops can be repeated without end, and each round advances the guest by 1.72 Å along [1 -1 -1] on average.", "forms": {"A": {"energy, eV": 0.0, "form": "The guest is on a site of Ru, 0.05 Å from its centre. Empty site: Ru (3.0 Å from the guest)."}, "B": {"energy, eV": 0.07, "form": "The guest is on a site of Ru, 0.01 Å from its centre. Empty site: Ru (4.2 Å from the guest)."}}, "hops": [{"from": "A", "to": "B", "in which": "an atom of Ru moves 2.95 Å", "top, eV": 2.18}, {"from": "B", "to": "A", "in which": "an atom of Ru moves 2.95 Å", "top, eV": 2.18}, {"from": "A", "to": "A", "in which": "the guest moves 3.08 Å", "top, eV": 1.96}]}, "run_times": ["r²SCAN relaxation of the perfect supercell, in our DFT code (108 atoms): 33 s on 16 vCPUs (AMD EPYC).", "r²SCAN single points at the full cutoff, on the fine mesh with a search for lower electronic states, and on the coarse mesh, in our DFT code, 7 runs (107 to 108 atoms): 1,322 to 1,752 s each on 16 vCPUs (AMD EPYC, Intel Xeon).", "single points in PBEsol, RPBE, optB86b-vdW, in our DFT code, 4 runs (107 to 108 atoms): 89 to 719 s each on 8 vCPUs (AMD EPYC, Intel Xeon).", "relaxations of a reference crystal or molecule in each functional, in our DFT code, 8 runs (1 to 4 atoms): 4 to 18 s each on 8 vCPUs (AMD EPYC).", "a search for forms and paths with the learned potential PET-MAD-S 1.6, which only proposes structures (107 atoms): 889 s on 8 vCPUs (AMD EPYC).", "a stretch of the search for the lowest path, which is many r²SCAN relaxations and elastic bands, in our DFT code (107 atoms): 808 s on 16 vCPUs (AMD EPYC).", "a search for single sites' forms with the learned potential PET-MAD-S 1.6, which only proposes structures, 2 runs (107 to 108 atoms): 98 to 161 s each on 4 vCPUs (AMD EPYC).", "r²SCAN relaxations of one site, in our DFT code, 2 runs (107 to 108 atoms): 70 to 81 s each on 8 vCPUs (AMD EPYC)."]}